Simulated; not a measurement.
{"formula": "Cd2ZnTeO6", "space_group": "R3", "property": "Bader charges", "method": {"name": "r²SCAN, with Bader's analysis of the density", "program": "our DFT code", "known_error": "In our tests on over 100 crystals, our DFT code's and VASP's mean charges of an element differed by 0.01 e in the median, and by about 0.3 e at most, in perchlorates, where our DFT code's match a calculation with all the electrons."}, "notes": ["A Bader charge is not an oxidation state: in a salt it's usually smaller, and in an alloy it also counts how the atoms share the space.", "Our own script averages the atoms' charges, and gives any maximum of the density on a bond between two like atoms of a non-metal or metalloid to those atoms.", "The values leave out spin–orbit coupling.", "The remaining notes are on the crystal's structure and ground state.", "The gap of an oxide of Zn, Cd, In or tetravalent Sn in r²SCAN is often half the real one."], "values": {"mean_charges_e": {"Cd": 1.35, "Zn": 1.43, "Te": 3.39, "O": -1.25}, "mean_basin_volumes_Å3": {"Cd": 14.2, "Zn": 8.7, "Te": 8.5, "O": 12.1}}, "structure": {"cell": {"a": 5.463, "c": 13.678}, "sites": [["Cd", "3a", 0, 0, 0], ["Cd", "3a", 0, 0, 0.497], ["Zn", "3a", 0, 0, 0.2352], ["Te", "3a", 0, 0, 0.7282], ["O", "9b", 0.0102, 0.4049, 0.4706], ["O", "9b", 0.0775, 0.7172, 0.3086]], "relaxed_in": "r²SCAN", "starting_structure": "a calculated one from the Alexandria database"}, "ground_state": {"method": "r²SCAN", "program": "our DFT code", "energy_above_hull_meV_per_atom": 41, "magnetic_order": "none"}, "run_times": {"this_property": ["Our DFT code, r²SCAN single point with Bader charges (10 atoms, 7×7×7 k-mesh): 30 s on 4 vCPUs (Intel Xeon)."]}}